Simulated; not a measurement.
{"formula": "Li3RhH4", "space_group": "Cmcm", "property": "Bader charges", "method": {"name": "r²SCAN, with Bader's analysis of the density", "program": "our DFT code", "known_error": "In our tests on over 100 crystals, our DFT code's and VASP's mean charges of an element differed by 0.01 e in the median, and by about 0.3 e at most, in perchlorates, where our DFT code's match a calculation with all the electrons."}, "notes": ["A Bader charge is not an oxidation state: in a salt it's usually smaller, and in an alloy it also counts how the atoms share the space.", "Our own script averages the atoms' charges, and gives any maximum of the density on a bond between two like atoms of a non-metal or metalloid to those atoms."], "structure": {"cell": {"a": 3.743, "b": 8.901, "c": 8.793}, "sites": [["Li", "4c", 0, 0.0099, 0.25], ["Li", "8f", 0, 0.3373, 0.0699], ["Rh", "4c", 0, 0.7015, 0.25], ["H", "8f", 0, 0.1691, 0.6132], ["H", "8f", 0, 0.4362, 0.6232]], "relaxed_in": "r²SCAN", "starting_structure": "a calculated one from the Materials Project"}, "values": {"mean_charges_e": {"Li": 0.88, "Rh": -0.54, "H": -0.52}, "mean_basin_volumes_Å3": {"Li": 3.5, "Rh": 24.9, "H": 9.5}}, "ground_state": {"method": "r²SCAN", "program": "our DFT code", "energy_above_hull_meV_per_atom": 0, "magnetic_order": "none"}, "notes_on_the_results": {"notes": ["The remaining notes are on the crystal's structure and ground state.", "At its size, the gap in r²SCAN is typically 20 to 40% too narrow, by our tests, and can be under half the real one."]}, "run_times": {"this_property": ["Our DFT code, r²SCAN single point with Bader charges (16 atoms, 320 k-points): 11 s on 4 vCPUs (AMD EPYC)."]}}